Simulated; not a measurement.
{"formula": "Li5H4F", "space_group": "R-3m", "property": "electric field gradients and quadrupole couplings", "method": {"name": "r²SCAN", "program": "dft", "known_error": "In our tests on 74 crystals, 83 quadrupole couplings of various elements lay typically 10% from the measured ones, and within 25% four times in five, though small ones can be far off."}, "notes": ["The gradients are for atoms at rest. Vzz is the tensor's principal value of largest size. A coupling is the size of eQVzz/h, for the isotope's tabulated quadrupole moment Q (Stone, IAEA, INDC(NDS)-0833, 2021). A site's number counts its element's sites in the structure's order.", "Our tests had no ²H.", "The remaining notes are on the crystal's structure and ground state.", "The gap in r²SCAN is typically 20 to 30% too narrow, by our tests."], "values": {"sites": {"Li1": {"Vzz_1e21_V_per_m2": 0.0}, "Li2": {"Vzz_1e21_V_per_m2": -0.012, "asymmetry": 0.0, "Vzz_axis": "along c", "isotope": "7Li", "quadrupole_coupling_size_MHz": 0.011, "highest_NQR_line_MHz": 0.006}, "Li3": {"Vzz_1e21_V_per_m2": 0.0}, "H1": {"Vzz_1e21_V_per_m2": 0.018, "asymmetry": 0.0, "isotope": "2H", "quadrupole_coupling_size_MHz": 0.0013, "highest_NQR_line_MHz": 0.001}, "H2": {"Vzz_1e21_V_per_m2": 0.0}, "F": {"Vzz_1e21_V_per_m2": 0.32, "asymmetry": 0.0}}}, "structure": {"cell": {"a": 2.828, "c": 34.766}, "sites": [["Li", "3a", 0, 0, 0], ["Li", "6c", 0, 0, 0.1997], ["Li", "6c", 0, 0, 0.3998], ["H", "6c", 0, 0, 0.0997], ["H", "6c", 0, 0, 0.3001], ["F", "3b", 0, 0, 0.5]], "relaxed_in": "r²SCAN", "starting_structure": "a calculated one from the Alexandria database"}, "ground_state": {"method": "r²SCAN", "program": "dft", "energy_above_hull_meV_per_atom": 7, "magnetic_order": "none"}, "notes_on_the_results": {"notes": ["At Li1, Li3 and H2, Vzz is under 0.005 in size, and is counted as zero."]}, "run_times": {"this_property": ["r²SCAN single point with electric field gradients (10 atoms, 675 k-points): 7 s on 4 vCPUs (Intel Xeon)."]}}